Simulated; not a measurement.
{"film": "amorphous In–Ga–Zn oxide (In:Ga:Zn = 1:4:1)", "defect": "one added H", "method": "Plane-wave PAW DFT in VASP 6.6.1, with the potentials In_d, Ga_d_GW, Zn, O and H, at 450 eV, in a periodic amorphous cell of about 72 metal atoms, made self-consistent at the one k-point (¼, ¼, ¼). Each run begins with a rough one in PBEsol, which in a charged cell gives a BRMIX warning, as it starts from neutral atoms. Every run is a single point at a structure that r²SCAN relaxed in our DFT code, in a cell that a learned potential had quenched. A defect's structure is a minimum from a search about one site. It needn't be the lowest there, nor its charge the stable one. The cell has one defect for about 100 O, and a uniform background cancels any charge. Its O are matched to the perfect film's by the least movement, which also names any vacant site, and a distance from the defect is from the nearest of that site and its H. The O K edge is the absorption of X-rays by one O's 1s electron, in the dipole approximation, as the mean of three polarisations. The cell is made self-consistent, without spin, with a whole 1s electron or half of one taken from that O and from the cell, in the meta-GGA r²SCAN or LAK. With that density held, the empty levels are found at four special k-points. A line's energy is its level, plus the cost in total energy of the whole hole in the same functional, plus one constant for each method, which puts crystalline ZnO's highest peak at 537.6 eV, the median of seven published spectra, which span 1.1 eV. Lines are Gaussians, 1 eV wide at half height, and there are no vibrations or excitations of a second electron. Everything is for 528 to 548 eV. The edge is where the cross-section first reaches 0.25 Mb, the mean energy is weighted by it, and a peak is a maximum that stands out by 3% of the highest. An initial-state shift is the depth of r²SCAN's 1s level with no hole, less the mean in the perfect cell. For that, the levels of the half of the atoms that lie furthest from the defect are aligned with the perfect cell's. The O is the hydroxyl's, or at a vacancy the one within 4 Å whose level the vacancy changes most, up or down. It's compared with the O at the same site of the perfect film. A film's spectrum would be the mean over all its O. The initial-state shifts aren't corrected for the charged defect's periodic images or background. In, Ga and Zn count as bonded to O within 2.65, 2.35 and 2.5 Å, and to H within 2.45, 2.2 and 2.25, and H to O within 1.3.", "film's_making": "The film is modelled by 8 cubic, periodic and stoichiometric cells of 174 atoms, with no surface and no hydrogen of their own. A learned potential cooled each from a melt, at 10 K/ps from 1,900 to 700 K, at no pressure. r²SCAN relaxed the cells to zero pressure, though a cube keeps a shear stress of about 1 GPa, and aged them: it put a vacancy (neutral, and +2) or a proton at each O, or a hydride beside each metal atom, relaxed, undid that and relaxed again, and kept any form that was over 0.04 eV lower with no O–O or metal–metal bond. A wider search can still find lower ones. A sputtered or ALD film isn't made so, and its structure may differ.", "known_errors": "At three sites in r²SCAN with a whole hole, a 3×3×3 mesh in place of the four k-points changed the cross-section by 1% on average, and moved the edge and peaks by at most 0.1 eV, though a faint peak can come or go. No larger cell was tried, and no second code has repeated a spectrum.", "lab_check": "Six measured peaks of crystalline β-Ga₂O₃, In₂O₃ and Mg(OH)₂ were compared with our nearest ones. On the scale that we had fixed beforehand, from the highest peaks of ZnO and MgO, r²SCAN's with a whole hole were 1.0 eV off on average, or 30% of the peaks' spacing, which misses our bar of 15%. That matched different peaks of MgO, so after seeing the spectra we set the scale here on ZnO alone. On it the miss is 0.5 eV (15%) with a whole hole in either functional, which is no fresh test. Half a hole does as well on the oxides, but gives no separate first peak in the hydroxide. The heights weren't checked, and we found no measured spectrum of a film like these or of a defect.", "series": "O K edges: added H atoms in amorphous In–Ga–Zn oxide (In:Ga:Zn = 1:4:1)", "cell": {"name": "cell 4, site 112", "atoms_with_no_defect": "In12 Ga48 Zn12 O102", "side_Å": 12.87, "film's_density_g/cm³": 5.53}, "charge": "+1", "hydrogen_is": "a hydroxyl", "atoms_within_4_Å_of_the_defect_or_described_below,_by_their_numbers_in_this_cell,_xyz_in_Å": "H 174: 0.00 0.00 0.00; O 124: -0.05 0.24 -0.94; Zn 68: -0.44 2.21 -0.85; O 106: -1.71 -1.55 0.85; In 7: 2.10 0.14 -1.65; In 10: -2.03 -1.44 -1.25; O 135: -1.67 2.26 0.86; Zn 69: -2.34 0.54 1.71; O 163: 2.58 1.75 -0.26; O 112: -0.90 0.43 3.04; O 167: -0.24 -3.14 -0.57; Ga 50: -0.39 -2.90 1.36; O 131: 1.38 -2.62 1.81; O 103: 2.90 -0.33 1.91; O 73: 1.62 -1.82 -2.52; O 173: -3.15 0.77 -1.34; Ga 37: 2.93 -1.98 0.94; O 134: 3.53 -0.88 -0.51; Ga 28: 1.40 -3.28 -1.41; O 120: 0.91 3.39 -1.61", "O": "atom 124", "is": "a hydroxyl's O", "neighbours_(and_how_many_O_each_metal_has)": "Zn at 2.01 Å (4 O), In at 2.27 Å (5 O), In at 2.62 Å (7 O); H at 0.970 Å", "from_the_defect_Å": 0.97, "in_the_perfect_film": "Zn at 1.91 Å (4 O), In at 2.11 Å (5 O), In at 2.19 Å (6 O)", "moved_from_there_Å": 0.34, "initial-state_shift_in_r²SCAN_eV": 1.32, "of_which_the_change_from_the_perfect_film_eV": 1.72, "absorption_in_the_perfect_film": {"cross-section_in_Mb_at_every_0.5_eV_from_528_eV": {"r²SCAN, whole hole": "0.00 0.00 0.00 0.00 0.00 0.03 0.11 0.31 0.64 0.96 1.15 1.14 0.93 0.70 0.57 0.47 0.51 0.64 0.64 0.59 0.57 0.54 0.56 0.59 0.59 0.51 0.38 0.33 0.34 0.32 0.34 0.40 0.43 0.41 0.40 0.37 0.33 0.31 0.33 0.35 0.35", "r²SCAN, half a hole": "0.00 0.00 0.00 0.00 0.02 0.07 0.17 0.33 0.55 0.81 1.09 1.26 1.15 0.92 0.71 0.60 0.69 0.77 0.75 0.72 0.69 0.71 0.73 0.77 0.76 0.61 0.48 0.43 0.40 0.38 0.42 0.46 0.46 0.48 0.47 0.42 0.37 0.37 0.38 0.37 0.37", "LAK, whole hole": "0.00 0.00 0.00 0.00 0.01 0.04 0.14 0.36 0.72 1.04 1.21 1.13 0.87 0.65 0.48 0.40 0.51 0.65 0.61 0.55 0.53 0.53 0.57 0.58 0.57 0.49 0.37 0.32 0.33 0.32 0.34 0.40 0.42 0.39 0.37 0.34 0.31 0.30 0.31 0.34 0.34"}, "peaks_in_eV_(and_Mb)": {"r²SCAN, whole hole": "533.2 (1.17), 536.7 (0.66), 539.8 (0.59), 544.0 (0.43)", "r²SCAN, half a hole": "533.5 (1.26), 536.5 (0.78), 539.7 (0.78), 544.7 (0.49)", "LAK, whole hole": "533.1 (1.21), 536.6 (0.65), 539.6 (0.58), 543.9 (0.42)"}, "edge_eV": {"r²SCAN, whole hole": 531.38, "r²SCAN, half a hole": 531.28, "LAK, whole hole": 531.3}, "mean_energy_eV": {"r²SCAN, whole hole": 538.14, "r²SCAN, half a hole": 538.26, "LAK, whole hole": 538.01}}, "absorption_with_the_defect": {"cross-section_in_Mb_at_every_0.5_eV_from_528_eV": {"r²SCAN, whole hole": "0.00 0.00 0.00 0.00 0.00 0.00 0.00 0.00 0.01 0.07 0.18 0.31 0.68 1.21 1.53 1.69 1.51 1.04 0.70 0.56 0.59 0.69 0.69 0.61 0.57 0.53 0.50 0.53 0.54 0.52 0.46 0.43 0.47 0.43 0.37 0.38 0.38 0.36 0.34 0.31 0.28", "r²SCAN, half a hole": "0.00 0.00 0.00 0.00 0.00 0.00 0.00 0.00 0.01 0.03 0.10 0.22 0.46 0.75 0.97 1.11 1.26 1.29 1.09 0.89 0.90 1.00 0.99 0.84 0.71 0.64 0.66 0.67 0.66 0.64 0.57 0.58 0.58 0.51 0.52 0.52 0.47 0.44 0.40 0.35 0.33", "LAK, whole hole": "0.00 0.00 0.00 0.00 0.00 0.00 0.00 0.00 0.02 0.12 0.24 0.33 0.75 1.33 1.63 1.67 1.36 0.91 0.61 0.49 0.52 0.65 0.69 0.63 0.58 0.53 0.50 0.53 0.54 0.51 0.45 0.41 0.44 0.43 0.36 0.36 0.37 0.36 0.33 0.29 0.27"}, "peaks_in_eV_(and_Mb)": {"r²SCAN, whole hole": "535.5 (1.69), 538.7 (0.70)", "r²SCAN, half a hole": "536.3 (1.30), 538.7 (1.02)", "LAK, whole hole": "535.3 (1.69), 538.9 (0.70)"}, "edge_eV": {"r²SCAN, whole hole": 533.32, "r²SCAN, half a hole": 533.57, "LAK, whole hole": 533.05}, "mean_energy_eV": {"r²SCAN, whole hole": 538.91, "r²SCAN, half a hole": 539.63, "LAK, whole hole": 538.81}}, "change_from_the_perfect_film_eV": {"edge": {"r²SCAN, whole hole": 1.94, "r²SCAN, half a hole": 2.28, "LAK, whole hole": 1.76}, "mean energy": {"r²SCAN, whole hole": 0.77, "r²SCAN, half a hole": 1.36, "LAK, whole hole": 0.8}}, "run_times": ["r²SCAN ground state, with core levels and field gradients, in VASP, 2 runs (174 to 175 atoms): 725 to 909 s each on 16 vCPUs (AMD EPYC, Intel Xeon).", "r²SCAN single point with a core hole, and its absorption at that density, in VASP, 2 runs (174 to 175 atoms): 1,948 to 2,594 s each on 16 vCPUs (Intel Xeon).", "r²SCAN single point with half a core hole, and its absorption at that density, in VASP, 2 runs (174 to 175 atoms): 1,956 to 2,026 s each on 16 vCPUs (AMD EPYC, Intel Xeon).", "LAK single point with a core hole, and its absorption at that density, in VASP, 2 runs (174 to 175 atoms): 1,974 to 2,573 s each on 16 vCPUs (AMD EPYC, Intel Xeon).", "LAK ground state, with core levels and field gradients, in VASP, 2 runs (174 to 175 atoms): 729 to 936 s each on 16 vCPUs (AMD EPYC, Intel Xeon)."]}